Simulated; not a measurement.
{"formula": "Na2UHfN4", "space_group": "P2/m", "property": "orbital make-up of the electronic states", "method": {"name": "r²SCAN, with Löwdin's projections of the states", "program": "our DFT code", "known_error": "In our tests on 61 crystals, our DFT code and VASP agreed within 0.05 eV on a centre and 1 point on a share nine times in ten, but another choice of orbitals often changes a share by 10 to 60% of itself, and typically moves a centre by 0.1 eV, or by 0.3 for an early metal's d and 0.7 for a metal's p."}, "notes": ["Our DFT code projects the states on free atoms' orbitals, made orthogonal by Löwdin's method, and our own script averages over energy, so counts and shares are approximate.", "A shell's centre is the mean energy of the middle 80% of its filled states, over all its element's atoms, and its marks are the means around their 10% and 90% points. Its count includes its share of the bonds, so a formally empty shell has one too.", "What a shell has below the lowest energy that is counted, as in the 2s bands of N, O and F, is left out, so its count can be short.", "Energies are from the valence-band top, and states are counted down to −12 eV. A shell may have gaps between its marks, so its centre is a mean and needn't be a level. Weight in a distant band can pull a mark far out, and the centre too.", "In reality the 5f states of U are much changed by spin–orbit coupling and by correlation, which are left out, so their figures are only a rough guide.", "The shares of the highest filled and the lowest empty state are means over any states that are degenerate with them. Those within 0.3 eV can differ, since a flatter band nearby can outweigh that state.", "The rest of the states lies in shells that aren't named, such as most elements' outer s, or in no orbital, as between the atoms. Most metals' empty p shells aren't projected on, so their neighbours' counts and shares take in part of that weight.", "The d shell of U is wide enough to take in part of the neighbours' states, so its weight in the filled states can be too high.", "These states are calculated without spin–orbit coupling, which would split Hf 5d.", "The remaining notes are on the crystal's structure and ground state.", "In our tests against measurement, r²SCAN bound U₂N₃ too strongly, by 0.12 to 0.15 eV per atom, though it had UN's formation energy right.", "With spin–orbit coupling a gap in r²SCAN is usually too narrow, so it needn't be nearer the real one than the gap without."], "structure": {"cell": {"a": 5.713, "b": 3.413, "c": 5.925, "beta": 108.05}, "sites": [["Na", "1a", 0, 0, 0], ["Na", "1e", 0.5, 0.5, 0], ["U", "1f", 0, 0.5, 0.5], ["Hf", "1g", 0.5, 0, 0.5], ["N", "2m", 0.2256, 0, 0.6891], ["N", "2n", 0.2645, 0.5, 0.3129]], "relaxed_in": "r²SCAN", "starting_structure": "a calculated one from the Alexandria database"}, "values": {"filled_shells": {"U 6d": {"electrons_per_atom": 2.0, "centre_eV": -3.29, "lower_mark_eV": -4.7, "upper_mark_eV": -1.6}, "U 5f": {"electrons_per_atom": 2.6, "centre_eV": -1.73, "lower_mark_eV": -3.5, "upper_mark_eV": -0.7}, "Hf 5d": {"electrons_per_atom": 2.0, "centre_eV": -2.9, "lower_mark_eV": -6.5, "upper_mark_eV": -1.3}, "N 2p": {"electrons_per_atom": 4.0, "centre_eV": -2.28, "lower_mark_eV": -3.9, "upper_mark_eV": -0.7}}, "shares_within_0.3_eV_of_the_valence_band_top_percent": {"N 2p": 77, "U 5f": 15, "Hf 5d": 1, "U 6d": 1, "the rest": 6}, "shares_within_0.3_eV_of_the_conduction_band_bottom_percent": {"U 5f": 92, "N 2p": 3, "Hf 5d": 3, "the rest": 2}, "shares_of_the_highest_filled_state_percent": {"N 2p": 62, "U 5f": 30, "the rest": 8}, "shares_of_the_lowest_empty_state_percent": {"U 5f": 86, "Hf 5d": 7, "N 2p": 3, "the rest": 3}}, "ground_state": {"method": "r²SCAN", "program": "our DFT code", "energy_above_hull_meV_per_atom": 0, "magnetic_order": "none"}, "notes_on_the_results": {"notes": ["The remaining notes are on the crystal's structure and ground state.", "At its size, the gap in r²SCAN is typically 20 to 40% too narrow, by our tests, and can be under half the real one."]}, "run_times": {"this_property": ["Our DFT code, r²SCAN single point with density of states (8 atoms, 200 k-points, 1,600-point k-mesh for the density of states): 19 s on 16 vCPUs (Intel Xeon)."]}}